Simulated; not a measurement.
{"formula": "MgCoMn3O8", "space_group": "R-3m", "property": "refractive index and optical absorption", "method": {"name": "r²SCAN+U by independent particles, moved to HSE06's gap, without excitons, local fields, phonons or spin–orbit coupling", "program": "dft", "known_error": "We have no test on magnets, and in our tests on 54 other crystals with direct gaps over 1.2 eV, it missed the refractive index measured below the gap by 3% on average."}, "notes": ["In a magnet one shift for all transitions is crude, and those within an ion's own shell, which colour many such crystals, are missing.", "The onsets share the error of HSE06's gap. In our tests on 44 magnetic insulators of 3d metals, HSE06 missed the measured gap, mostly an edge of absorption, by 0.7 eV on average, and was usually too wide.", "Coordinates of k are in the reciprocal axes of the conventional cell.", "The remaining notes are on the crystal's structure and ground state.", "In our tests on oxides, the gap in r²SCAN with a U missed measured ones by 0.5 eV on average, and was about as often too wide as too narrow.", "r²SCAN+U can choose the wrong magnetic order, or give one to a crystal that really has none."], "caution": "Some of these results are doubtful; see the notes after them.", "values": {"refractive_index_at_long_wavelengths": 2.29, "electronic_permittivity": 5.26, "refractive_index_at_589_nm": 2.45, "refractive_index_at_589_nm_by_polarisation": {"across c": 2.55, "along c": 2.24}, "birefringence_at_long_wavelengths": 0.256, "birefringence_at_589_nm": 0.313, "abbe_number": null, "onset_of_direct_absorption_at_1_per_μm_eV": 2.64, "onset_above_band_gap_eV": 0.04, "onset_of_direct_absorption_at_10_per_μm_eV": 3.73, "direct_absorption_at_589_nm_per_μm": 0, "efficiency_of_an_ideal_solar_cell_0.5_μm_thick_by_direct_absorption_percent": 9.3}, "structure": {"cell": {"a": 5.789, "c": 14.727}, "sites": [["Mg", "3a", 0, 0, 0], ["Co", "3b", 0, 0, 0.5], ["Mn", "9e", 0.5, 0, 0], ["O", "6c", 0, 0, 0.2674], ["O", "18h", 0.1544, 0.8456, 0.5982]], "relaxed_in": "r²SCAN+U (U = 2.3 eV on Co and 1.7 eV on Mn)", "starting_structure": "a calculated one from the Materials Project"}, "ground_state": {"method": "r²SCAN+U", "program": "dft", "energy_above_hull_meV_per_atom": 51, "magnetic_order": "ferrimagnetic"}, "notes_on_the_results": {"notes": ["Every transition is moved up by 0.84 eV, which makes the least direct gap 2.60 eV, as in HSE06. That is also its band gap.", "The transition across r²SCAN+U's least direct gap, at the zone-boundary point k = (0, 0.5, 1), is weak: its Kane energy 2|p|²/m is 0.29 eV, as a mean over polarisations (0.42 across c and 0.04 along c). The first transition at that point whose mean Kane energy is 1 eV or more lies 1.26 eV higher.", "Some polarisation reaches 1 per μm at 2.61 eV, and at 2.81 eV all of them do, a spread of 0.21 eV. By axis, it is first reached at 2.62 eV across c and 2.79 eV along c.", "Up to 10 eV, the mean ε₂, smoothed by 0.1 eV, has peaks of 1.2 at 3.1 eV, 7.6 at 4.7 eV and 6.2 at 7.0 eV.", "The mean index rises by 0.1747 from 656 to 486 nm, for an Abbe number of 8.3, which doesn't count, since the crystal absorbs at or near those wavelengths.", "Sunlight (AM1.5G) offers 5.0 mA/cm² above the band gap of 2.60 eV, of which a film 500 nm thick on a mirror, with no reflection at its front, absorbs 4.4. With only the radiative loss of a perfect absorber with that gap, a film's efficiency would be 9.3%.", "The order of its spins splits polarisations that the given structure makes alike, so the spread of the onsets is unsure, and the birefringence may owe something to that order.", "The remaining notes are on the crystal's structure and ground state.", "The crystal's relaxation began in space group C2/m with 13 atoms in the primitive cell, and ended within 0.03 Å of the higher symmetry of space group R-3m."]}, "run_times": {"this_property": ["HSE06 single point with band energies (13 atoms, 48 k-points, bands at 7 k-points, spin-polarised): 43 s on 16 vCPUs (Intel Xeon).", "r²SCAN+U single point with independent-particle optics (13 atoms, 294 k-points, 117 bands, k·p interpolation between the k-points, spin-polarised): 56 s on 16 vCPUs (Intel Xeon).", "r²SCAN+U single point with independent-particle optics (13 atoms, 294 k-points, 1 k-point for the optics, 38 empty bands, spin-polarised): 22 s on 16 vCPUs (AMD EPYC).", "Together these used 32 vCPU-minutes."]}}